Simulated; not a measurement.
{"material": "amorphous HfSiO₄", "defect": "C in place of O", "method": "These results are calculated by density functional theory, in the hybrid HSE06 unless a key names another functional. The film is modelled by 6 periodic cells, with no surface, which were chosen from 8 for a low energy, a wide gap and few dangling bonds. First the learned potential PET-MAD-S 1.6 quenched them from the melt at about 70 K/ps, with springs to keep hot anions from pairing. r²SCAN then aged each by keeping whichever of over 100 local disturbances lowered it, and r²SCAN+rVV10 relaxed it to zero stress. Plain r²SCAN then relaxed its atoms once more. Each site is a random O atom of a cell. The film only relaxes about the defect, and isn't melted or annealed with it, so an impurity that was there during growth may be bonded otherwise. Our plane-wave PAW DFT code relaxed each charge at fixed volume and spin, first in r²SCAN (500 eV) from distorted starts and from the neighbouring charges' structures, and then in HSE06 (450 eV) from the best of those, at Γ. Spin–orbit coupling and zero-point motion are left out. Charged cells have Kumagai and Oba's correction, and vertical levels that of Gake et al., both in our own code, with the film's dielectric constants from perturbation theory in r²SCAN, at Γ in one to three of its cells.", "known_error": "In our tests, mostly on vacancies, H and main-group guests in oxides and nitrides, a site's thermodynamic level in HSE06 moved by 0.05 eV in VASP at the same structures (root mean square), by 0.2 in a cell four times as large, and by 0.2 with 60% more starts, which moved a mean of six sites by 0.1. Most hardly moved, and a few by 1 eV or more. Those starts moved HSE06's vertical levels by 0.4 eV, and formation energies in both HSE06 and r²SCAN by 0.2, apart from two sites in Si₃N₄. Where we compared them, HSE06's gaps of such cells lay from about 1.5 eV under measured ones (SiO₂ and AlN) to about 1 over (Nb₂O₅), so whether a level near an edge is in a real film's gap isn't settled.", "check_against_measurements": "In HSE06, eleven vertical levels in amorphous oxides were 0.9 eV from measured absorption, photoemission and detrapping energies (root mean square), which misses our bar of 0.6, though an absorption also has the attraction that these leave out. The error in a change was 1.2 eV, against 2.1 for predicting none. HSE06's thermodynamic levels in two silicate glasses failed against redox potentials in melts: under 80% of pairs were in order, and changes were worse than predicting none. A melt compensates each charge and these cells don't, and the errors follow the defect's charge, by about 1 eV for each unit.", "definitions": "A level is the Fermi level at which two relaxed charges are equal in energy, whatever barrier lies between them. A vertical level keeps the atoms of its first charge, and has no attraction between electron and hole. Each method's edges are its own highest filled and lowest empty levels of the same cell with nothing added. They can be tail states, and they and the film's own traps can lie on the miscoordinated atoms that a fast quench leaves. U is the level at which a charge gains an electron less that at which it loses one. It is given only at sites where every carrier is on or beside the defect, so its mean needn't be the difference of the mean levels. A carrier counts as spread if under about half of it lies in a sphere of 15 atoms' volume. So small a cell can't hold a shallow, hydrogen-like state. A state with no unpaired electron is spin-restricted. Each method has its own state of each charge, which is the lowest that it found, except that one with a spread carrier has to be 0.7 eV lower to count, and one with a carrier trapped elsewhere 0.5 eV. Charges that weren't tried can be lower, as the film itself can trap further carriers. A bond is any contact within 0.45 Å of the covalent radii's sum that no third atom bridges at over 80°. Formation energies have the Fermi level at the method's own valence edge, and exchange atoms with graphite and O₂ molecules. They leave out what the glass itself gained, where undoing the defect shows a gain. An atom's spin or share is that in its Voronoi cell.", "charges_tried": ["+2", "+1", "0", "−1", "−2"], "site": "5 of 6", "place_angstrom": [6.12, 0.85, 1.35], "bonds_of_the_O_that_was_there_in_r2scan": "Si at 1.58, Hf at 1.97 Å", "the_host_cells_atoms_by_number_of_bonds_in_r2scan": {"Hf": {"5": 5, "6": 9, "7": 4}, "O": {"2": 40, "3": 29, "4": 3}, "Si": {"4": 18}}, "structure_before_relaxing_made_from_the_r2scan_host": {"lattice_angstrom": [[11.917, 0.089, -0.048], [0.1, 10.959, -0.023], [-0.044, -0.022, 11.707]], "positions_angstrom": {"Hf1": [8.77, 1.28, 11.3], "Hf2": [3.52, 7.93, 1.06], "Hf3": [5.63, 10.28, 0.23], "Hf4": [7.26, 10.35, 9.0], "Hf5": [11.68, 1.98, 4.82], "Hf6": [3.83, 9.63, 4.35], "Hf7": [6.43, 8.06, 6.2], "Hf8": [4.87, 8.41, 9.19], "Hf9": [7.52, 6.52, 8.94], "Hf10": [10.15, 3.34, 2.2], "Hf11": [7.11, 8.44, 2.9], "Hf12": [7.24, 3.29, 9.19], "Hf13": [11.33, 5.19, 5.19], "Hf14": [0.29, 3.2, 10.49], "Hf15": [1.76, 10.79, 9.39], "Hf16": [8.92, 8.49, 11.28], "Hf17": [0.06, 0.48, 0.44], "Hf18": [10.35, 4.05, 7.98], "O19": [3.36, 3.97, 8.41], "O20": [3.06, 6.53, 9.05], "O21": [10.43, 0.71, 10.25], "O22": [10.52, 1.32, 3.08], "O23": [12.01, 10.23, 8.63], "O24": [5.75, 6.94, 8.07], "O25": [9.33, 9.65, 9.22], "O26": [10.73, 4.71, 10.14], "O27": [1.11, 6.04, 4.98], "O28": [8.04, 8.33, 4.79], "O29": [8.25, 10.84, 2.82], "O30": [1.53, 7.56, 7.08], "O31": [10.36, 8.79, 5.96], "O32": [9.82, 6.41, 4.9], "O33": [5.85, 2.89, 10.71], "O34": [8.52, 4.91, 8.46], "O35": [10.9, 3.3, 6.06], "O36": [6.68, 6.6, 2.67], "O37": [0.69, 7.6, 9.62], "O38": [2.1, 0.93, 7.92], "O39": [6.04, 6.36, 5.38], "O40": [10.88, 8.17, 11.49], "O41": [10.05, 0.55, 7.5], "O42": [5.52, 9.01, 1.8], "O43": [1.62, 1.9, 5.44], "O44": [7.21, 8.32, 9.88], "O45": [4.07, 4.96, 10.86], "O46": [11.17, 2.48, 0.46], "O47": [8.79, 6.39, 10.75], "O48": [5.72, 9.12, 4.58], "O49": [7.51, 0.25, 7.24], "O50": [1.34, 0.48, 1.91], "O51": [11.59, 3.72, 3.56], "O52": [8.39, 8.41, 1.4], "O53": [8.7, 1.75, 5.4], "O54": [8.72, 2.66, 7.79], "O55": [5.89, 9.38, 7.68], "O56": [8.45, 2.06, 1.49], "O57": [3.17, 10.62, 5.87], "O58": [5.26, 4.59, 3.55], "O59": [1.71, 7.49, 0.34], "O60": [3.64, 10.64, 0.53], "O61": [10.53, 9.63, 3.43], "O62": [11.61, 11.06, 5.31], "O63": [3.98, 2.03, 6.62], "O64": [7.8, 10.4, 11.31], "O65": [11.17, 5.58, 7.12], "O66": [5.84, 3.29, 7.88], "O67": [8.3, 7.44, 7.07], "O68": [1.64, 4.57, 10.28], "O69": [4.63, 8.21, 11.17], "O70": [11.74, 2.81, 8.69], "O71": [3.7, 0.37, 3.22], "O72": [0.91, 9.76, 11.18], "O73": [3.19, 7.84, 5.03], "O74": [5.96, 4.7, 0.99], "O75": [5.39, 10.35, 9.91], "O76": [4.39, 4.5, 6.05], "O77": [10.21, 10.81, 1.0], "O78": [7.63, 1.3, 9.68], "O79": [8.87, 3.71, 3.67], "O80": [2.84, 9.01, 8.9], "O81": [6.82, 2.05, 3.62], "O82": [2.78, 9.19, 2.49], "O83": [6.51, 5.19, 10.09], "O84": [8.66, 3.46, 10.85], "O85": [9.91, 4.9, 1.0], "O86": [6.94, 3.88, 5.46], "O87": [0.75, 8.63, 4.77], "O88": [1.23, 1.33, 10.74], "O89": [4.13, 6.35, 1.94], "Si90": [8.7, 1.27, 6.96], "Si91": [7.29, 1.24, 2.34], "Si92": [7.84, 2.89, 4.58], "Si93": [0.51, 8.15, 11.15], "Si94": [2.66, 1.13, 6.41], "Si95": [5.55, 4.38, 11.16], "Si96": [5.65, 4.84, 5.11], "Si97": [10.5, 10.73, 8.84], "Si98": [9.23, 7.66, 5.71], "Si99": [9.9, 10.86, 2.62], "Si100": [9.46, 4.92, 11.15], "Si101": [11.31, 9.56, 4.89], "Si102": [1.93, 7.63, 8.61], "Si103": [4.38, 3.44, 7.26], "Si104": [5.5, 5.56, 2.29], "Si105": [2.92, 10.8, 1.99], "Si106": [3.04, 4.97, 9.63], "Si107": [1.69, 7.47, 5.45], "C108": [6.12, 0.85, 1.35]}}, "gap_in_hse06_ev": 5.92, "gap_in_r2scan_ev": 4.71, "levels": [{"charges": "+2/+1", "above_valence_edge_in_hse06_ev": 2.83, "below_conduction_edge_in_hse06_ev": 3.09, "above_valence_edge_in_r2scan_ev": 1.82}, {"charges": "+1/0", "above_valence_edge_in_hse06_ev": 3.45, "below_conduction_edge_in_hse06_ev": 2.47, "above_valence_edge_in_r2scan_ev": 2.69}, {"charges": "0/−1", "above_valence_edge_in_hse06_ev": 2.97, "below_conduction_edge_in_hse06_ev": 2.95, "above_valence_edge_in_r2scan_ev": 1.92}, {"charges": "−1/−2", "above_valence_edge_in_hse06_ev": 3.69, "below_conduction_edge_in_hse06_ev": 2.23, "above_valence_edge_in_r2scan_ev": 2.86}, {"charges": "+1/−1", "above_valence_edge_in_hse06_ev": 3.21, "below_conduction_edge_in_hse06_ev": 2.71, "above_valence_edge_in_r2scan_ev": 2.3}], "vertical_levels": [{"from_charge": "+1", "to_charge": "+2", "above_valence_edge_in_hse06_ev": 0.97, "below_conduction_edge_in_hse06_ev": 4.95}, {"from_charge": "+1", "to_charge": "0", "above_valence_edge_in_hse06_ev": 4.98, "below_conduction_edge_in_hse06_ev": 0.94}, {"from_charge": "0", "to_charge": "+1", "above_valence_edge_in_hse06_ev": 0.77, "below_conduction_edge_in_hse06_ev": 5.15}, {"from_charge": "−1", "to_charge": "0", "above_valence_edge_in_hse06_ev": 0.98, "below_conduction_edge_in_hse06_ev": 4.94}, {"from_charge": "−1", "to_charge": "−2", "above_valence_edge_in_hse06_ev": 4.94, "below_conduction_edge_in_hse06_ev": 0.98}, {"from_charge": "−2", "to_charge": "−1", "above_valence_edge_in_hse06_ev": 2.48, "below_conduction_edge_in_hse06_ev": 3.44}], "u_by_charge_in_hse06_ev": {"+1": 0.63, "0": -0.48, "−1": 0.72}, "states_in_hse06": [{"charge": "+2", "unpaired_electrons": 0, "carriers": "on or beside the defect", "lowest_of_the_charges_tried_at_fermi_levels": "below 2.83 eV", "formation_energy_in_r2scan_ev": 3.69, "correction_included_in_hse06_ev": 0.6, "bonds_of_the_added_C": "O at 1.41, O at 1.48, Si at 1.88, Hf at 2.22 Å", "new_bonds_between_anions": ["O42–C108 at 1.48 Å", "O71–C108 at 1.41 Å"], "other_minima": [{"uncorrected_energy_over_this_in_hse06_ev": 0.29, "unpaired_electrons": 0}, {"uncorrected_energy_over_this_in_hse06_ev": 1.17, "unpaired_electrons": 2}], "unpaired_electrons_tried_in_either_method": [0, 2], "starts": {"HSE06": 3, "r²SCAN": 14}, "largest_force_ev_per_angstrom": 0.028, "relaxed_positions_of_atoms_that_moved_over_0.15_angstrom": {"Hf2": [3.39, 8.01, 0.88], "Hf3": [6.09, 9.69, 0.08], "Hf6": [3.87, 9.35, 4.31], "Hf11": [7.25, 8.59, 3.08], "O28": [8.16, 8.4, 4.9], "O29": [8.33, 10.69, 2.86], "O31": [10.51, 8.72, 5.99], "O33": [5.95, 2.96, 10.86], "O36": [6.67, 6.81, 2.75], "O38": [2.15, 0.62, 7.64], "O39": [6.17, 6.33, 5.46], "O42": [5.72, 9.7, 2.19], "O50": [1.67, 0.6, 1.61], "O52": [7.81, 8.56, 1.06], "O56": [8.22, 1.84, 1.45], "O57": [3.3, 10.85, 5.3], "O58": [5.24, 4.75, 3.56], "O60": [3.7, 10.06, 0.23], "O64": [7.9, 10.5, 11.22], "O69": [4.85, 7.96, 11.21], "O71": [4.4, 0.71, 2.15], "O73": [3.24, 7.76, 5.19], "O74": [5.91, 4.96, 1.03], "O79": [8.75, 3.64, 3.55], "O81": [6.79, 1.88, 3.69], "O82": [3.0, 9.42, 2.47], "O89": [4.18, 6.72, 2.08], "Si91": [7.19, 1.01, 2.42], "Si94": [2.68, 1.16, 6.2], "Si104": [5.49, 5.78, 2.35], "Si105": [3.2, 10.83, 1.57], "C108": [5.64, 0.15, 1.77]}}, {"charge": "+1", "unpaired_electrons": 1, "carriers": "on or beside the defect", "lowest_of_the_charges_tried_at_fermi_levels": "above 2.83 eV and below 3.21 eV", "formation_energy_in_r2scan_ev": 5.5, "correction_included_in_hse06_ev": 0.15, "bonds_of_the_added_C": "O at 1.40, Si at 1.85, Hf at 2.21 Å", "new_bonds_between_anions": ["O71–C108 at 1.40 Å"], "atoms_with_most_spin": [{"atom": "C108", "spin": 0.69}, {"atom": "O71", "spin": 0.1, "from_the_added_atom_angstrom": 1.4, "bonds": "C at 1.40, Si at 1.68 Å"}], "unpaired_electrons_tried_in_either_method": [1, 3], "starts": {"HSE06": 1, "r²SCAN": 19}, "largest_force_ev_per_angstrom": 0.02, "relaxed_positions_of_atoms_that_moved_over_0.15_angstrom": {"Hf3": [5.99, 9.73, 0.21], "Hf6": [3.93, 9.41, 4.14], "Hf11": [7.02, 8.37, 2.99], "O38": [2.16, 0.55, 7.6], "O42": [5.25, 8.87, 2.11], "O50": [1.69, 0.71, 1.56], "O52": [7.74, 8.57, 1.09], "O56": [8.28, 1.95, 1.46], "O57": [3.31, 10.86, 5.21], "O60": [3.72, 10.11, 0.22], "O69": [4.82, 7.95, 11.2], "O71": [4.4, 0.65, 2.26], "O75": [5.47, 10.23, 9.99], "O82": [2.78, 9.48, 2.44], "O88": [1.21, 1.31, 10.58], "Si91": [7.17, 1.13, 2.41], "Si94": [2.69, 1.12, 6.17], "Si105": [3.17, 10.84, 1.55], "C108": [5.63, 0.47, 1.62]}}, {"charge": "0", "unpaired_electrons": 0, "carriers": "on or beside the defect", "formation_energy_in_r2scan_ev": 8.19, "bonds_of_the_added_C": "O at 1.52, Si at 1.79, Hf at 2.11, Hf at 2.22 Å", "new_bonds_between_anions": ["O64–C108 at 1.52 Å"], "other_minima": [{"uncorrected_energy_over_this_in_hse06_ev": 0.21, "unpaired_electrons": 0}, {"uncorrected_energy_over_this_in_hse06_ev": 0.58, "unpaired_electrons": 2}], "unpaired_electrons_tried_in_either_method": [0, 2], "starts": {"HSE06": 3, "r²SCAN": 21}, "largest_force_ev_per_angstrom": 0.044, "relaxed_positions_of_atoms_that_moved_over_0.15_angstrom": {"Hf1": [8.09, 1.63, 11.29], "Hf2": [3.36, 7.84, 1.15], "Hf3": [5.3, 10.18, 0.22], "Hf4": [7.15, 10.38, 8.82], "Hf7": [6.35, 7.94, 6.16], "Hf10": [10.3, 3.38, 2.19], "Hf12": [7.3, 3.39, 8.99], "Hf15": [1.61, 10.7, 9.38], "O19": [3.21, 4.07, 8.32], "O20": [3.2, 6.5, 9.37], "O21": [10.11, 0.87, 10.49], "O22": [10.8, 1.28, 3.13], "O23": [11.74, 10.3, 8.87], "O25": [9.12, 9.77, 9.36], "O27": [1.08, 6.19, 4.92], "O29": [8.69, 10.72, 3.05], "O30": [1.91, 7.16, 7.2], "O31": [10.25, 8.84, 6.09], "O33": [6.29, 2.84, 10.92], "O36": [6.52, 6.66, 2.73], "O38": [1.94, 0.7, 7.82], "O39": [6.05, 6.17, 5.44], "O41": [9.88, 0.63, 7.69], "O42": [5.22, 8.98, 1.92], "O45": [4.18, 4.51, 10.82], "O46": [11.46, 2.64, 0.56], "O49": [7.43, 0.23, 7.05], "O52": [8.2, 8.39, 1.35], "O54": [8.64, 2.75, 7.58], "O56": [8.86, 1.97, 1.52], "O57": [3.31, 10.61, 5.8], "O59": [1.58, 7.41, 0.41], "O60": [3.53, 10.89, 0.53], "O61": [10.96, 9.54, 3.66], "O62": [11.53, 11.16, 5.58], "O63": [3.94, 1.94, 6.86], "O64": [7.85, 10.51, 11.54], "O66": [5.7, 3.44, 7.97], "O69": [4.46, 8.23, 11.25], "O76": [4.32, 4.32, 5.92], "O77": [10.56, 10.46, 1.22], "O78": [7.49, 1.31, 9.4], "O81": [6.99, 1.83, 3.38], "O82": [2.62, 9.27, 2.45], "O84": [8.69, 3.6, 10.73], "O86": [6.84, 3.62, 5.32], "O87": [0.88, 8.78, 5.46], "O89": [4.03, 6.22, 1.9], "Si91": [7.77, 0.95, 2.29], "Si92": [7.87, 2.75, 4.43], "Si95": [5.73, 4.32, 11.19], "Si96": [5.62, 4.68, 5.05], "Si97": [10.28, 10.92, 9.09], "Si99": [10.32, 10.72, 2.78], "Si101": [11.4, 9.62, 5.23], "Si102": [2.05, 7.51, 8.73], "Si105": [2.79, 10.89, 1.98], "Si107": [1.8, 7.45, 5.6], "C108": [6.91, 0.3, 0.86]}}, {"charge": "−1", "unpaired_electrons": 1, "carriers": "on or beside the defect", "lowest_of_the_charges_tried_at_fermi_levels": "above 3.21 eV and below 3.69 eV", "formation_energy_in_r2scan_ev": 10.11, "correction_included_in_hse06_ev": 0.11, "bonds_of_the_added_C": "Si at 1.77, Hf at 2.14, Hf at 2.20 Å", "atoms_with_most_spin": [{"atom": "C108", "spin": 0.77}], "unpaired_electrons_tried_in_either_method": [1], "starts": {"HSE06": 1, "r²SCAN": 21}, "largest_force_ev_per_angstrom": 0.035, "relaxed_positions_of_atoms_that_moved_over_0.15_angstrom": {"Hf1": [7.4, 1.73, 11.5], "Hf3": [5.86, 9.85, 0.3], "Hf6": [3.88, 9.59, 4.17], "Hf11": [6.98, 8.49, 3.0], "Hf12": [7.27, 3.44, 9.01], "Hf16": [8.95, 8.82, 11.28], "Hf17": [-0.15, 0.48, 0.38], "O19": [3.21, 3.97, 8.34], "O21": [10.57, 0.85, 10.31], "O22": [10.63, 1.2, 2.99], "O25": [9.36, 9.81, 9.33], "O26": [10.61, 4.58, 10.15], "O29": [8.35, 10.76, 2.95], "O38": [2.21, 0.75, 7.87], "O41": [10.07, 0.68, 7.6], "O42": [5.23, 8.91, 2.12], "O44": [7.34, 8.44, 9.91], "O45": [4.02, 4.81, 10.82], "O46": [11.37, 2.56, 0.57], "O50": [1.33, 0.42, 1.69], "O52": [7.68, 8.74, 1.1], "O57": [3.27, 10.63, 5.69], "O60": [3.63, 10.17, 0.48], "O64": [7.72, 10.62, 11.19], "O66": [5.7, 3.37, 7.93], "O69": [4.75, 8.0, 11.21], "O71": [3.66, 0.3, 3.03], "O77": [10.23, 10.43, 1.06], "O78": [7.42, 1.45, 9.48], "O82": [2.58, 9.12, 2.51], "O84": [8.38, 3.62, 10.91], "Si91": [7.34, 1.13, 2.47], "Si97": [10.55, 10.89, 8.95], "Si99": [9.98, 10.73, 2.64], "Si105": [2.84, 10.66, 1.84]}}, {"charge": "−2", "unpaired_electrons": 0, "lowest_of_the_charges_tried_at_fermi_levels": "above 3.69 eV", "formation_energy_in_r2scan_ev": 12.97, "correction_included_in_hse06_ev": 0.57, "bonds_of_the_added_C": "Si at 1.72, Hf at 2.04, Hf at 2.09 Å", "unpaired_electrons_tried_in_either_method": [0], "starts": {"HSE06": 1, "r²SCAN": 8}, "largest_force_ev_per_angstrom": 0.034, "relaxed_positions_of_atoms_that_moved_over_0.15_angstrom": {"Hf1": [7.4, 1.65, 11.54], "Hf3": [5.85, 10.0, 0.35], "Hf6": [3.86, 9.59, 4.16], "Hf11": [6.99, 8.54, 2.99], "Hf12": [7.28, 3.41, 9.04], "Hf16": [8.9, 8.77, 11.23], "Hf17": [-0.18, 0.45, 0.35], "O29": [8.31, 10.79, 2.97], "O38": [2.2, 0.76, 7.87], "O42": [5.23, 8.96, 2.13], "O45": [4.03, 4.79, 10.82], "O46": [11.35, 2.54, 0.55], "O50": [1.28, 0.4, 1.68], "O52": [7.7, 8.75, 1.1], "O53": [8.84, 1.8, 5.4], "O57": [3.25, 10.63, 5.69], "O60": [3.59, 10.17, 0.48], "O64": [7.78, 10.56, 11.08], "O69": [4.73, 7.97, 11.2], "O71": [3.57, 0.3, 3.05], "O74": [5.98, 4.84, 0.95], "O77": [10.22, 10.47, 1.08], "O78": [7.39, 1.43, 9.47], "O81": [6.89, 1.99, 3.75], "O82": [2.56, 9.11, 2.51], "O84": [8.41, 3.64, 10.9], "Si105": [2.8, 10.65, 1.84]}}]}